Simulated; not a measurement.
{"formula": "Zr3Ni6Ga2", "space_group": "Im-3m", "property": "plasma frequency and Fermi velocity", "method": {"name": "r²SCAN", "program": "The DFT code and BoltzTraP2 26.3.1", "known_error": "In our tests on 28 metals, its plasma frequencies missed the measured ones by 13% in the median and were mostly too high, most of all in the magnets Fe and FeSn, at 1.7 and 2.6 times the measured."}, "notes": ["BoltzTraP2 interpolated the bands from 195 irreducible k-points. The sums over the Fermi surface are at 300 K, without spin–orbit coupling. The plasma frequency is Drude's, unscreened. All electrons are taken to have one mean free path λ, which isn't calculated. Correlations that make electrons heavier are left out."], "structure": {"cell": {"a": 8.53}, "sites": [["Zr", "12e", 0.28, 0, 0], ["Ni", "24h", 0, 0.3429, 0.3429], ["Ga", "8c", 0.25, 0.25, 0.25]], "relaxed_in": "r²SCAN", "starting_structure": "a calculated one from the Alexandria database"}, "values": {"plasma_frequency_eV": 2.48, "rms_fermi_velocity_1e5_m_per_s": 1.93, "resistivity_times_mean_free_path_1e-16_ohm_m2": 17.1}, "ground_state": {"method": "r²SCAN", "program": "dft", "energy_above_hull_meV_per_atom": 25, "magnetic_order": "none"}, "notes_on_the_results": {"notes": ["On their own k-mesh, these sums have 0.89 states per eV and atom at the Fermi level."]}, "run_times": {"this_property": ["r²SCAN single point with band energies, 7 runs (22 atoms, 6×6×6 k-mesh): from 7 s (bands at 35 k-points) to 36 s (bands at 320 k-points) on 16 vCPUs, summing to 2.5 min.", "BoltzTraP2, band interpolation and Boltzmann transport, 4 runs (22 atoms): from 5 s (15 bands, 20 irreducible k-points) to 7 s (16 bands, 195 irreducible k-points) on 4 vCPUs (AMD EPYC), summing to 22 s.", "Together these used 41 vCPU-minutes."]}}